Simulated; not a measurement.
{"series": "TiH(CH3)Cl2*, on the clean faces of conductors", "what_changes": "the face", "about": "These values are gathered from the members' own records, and the series may have further members that aren't given here. A pair of members is compared in the methods that have both. The methods disagree on it if two put it in opposite orders, each by more than any stated margin, and it's otherwise too close to tell if one is within that margin. Signs are counted likewise. A percentage is null where the mean size is within the margin. Agreement between methods doesn't show that they're right.", "quantities": [{"quantity": "the energy of Ti(solid) + CH4(g) + 2 HCl(g) → TiH(CH3)Cl2* + H2(g), in eV", "methods_and_checks": ["Plane-wave PAW DFT. rev-vdW-DF2 made the structures and vibrations, from starts that learned potentials proposed, and r²SCAN+rVV10, optB88-vdW and RPBE are single points on those structures. optB88-vdW is close kin to rev-vdW-DF2, so their agreement shows little, and RPBE has no dispersion, so it binds large fragments too weakly. A star marks what is adsorbed. Each fragment is alone in its cell on a clean face, where a film that grows is crowded and rough. Energies are electronic, with no zero-point energy unless they say so. Against 9 binding energies of H, O and small molecules on Ru, Rh and Ir, derived from measurements, the mean absolute error was 0.33 eV (29% of the mean size) in rev-vdW-DF2, 0.49 (43%) in r²SCAN+rVV10, 0.33 (29%) in optB88-vdW and 0.29 (25%) in RPBE. In rev-vdW-DF2, all of them were too strong. RPBE's error is mostly that of NH₃ and two alkanes, which it binds too weakly or not at all. In rev-vdW-DF2, 7 differences between them of over 0.2 eV (0.61 on average) were 25% off, and 100% had the right sign. So rev-vdW-DF2 missed our pass mark (0.2 eV and 25%, with differences under 50% off and 85% right in sign). Trends between faces are barely tested. No measured case had a halogen, a precursor or a large ligand, or was on Mo or a compound. In all 26 whole reactions that were checked against tabulated enthalpies (of metal halides, carbonyls and RuO₄), all four methods put the way from the gaseous precursor to the film too far uphill, by a mean 1.6 to 1.9 eV a molecule (47% to 57% of the mean size). Their spread doesn't show this error, and how it's shared among the steps is unknown."], "members": [{"member": "Al₃Ti(110)", "rev-vdW-DF2": -3.93, "r²SCAN+rVV10": -4.22, "optB88-vdW": -4.11, "RPBE": -2.78}, {"member": "γ-TiAl(110)", "rev-vdW-DF2": -4.05, "r²SCAN+rVV10": -4.4, "optB88-vdW": -4.25, "RPBE": -2.99}], "agreement": {"margin": 0.05, "all methods but RPBE": {"on_each_member's_sign": {"agree": 2, "disagree": 0}, "on_each_pair's_order": {"agree": 1, "disagree": 0}}, "all methods": {"on_each_member's_sign": {"agree": 2, "disagree": 0}, "on_each_pair's_order": {"agree": 1, "disagree": 0}}, "r²SCAN+rVV10 against rev-vdW-DF2": {"on_each_member's_sign": {"agree": 2, "disagree": 0}, "on_each_pair's_order": {"agree": 1, "disagree": 0}, "mean_difference": -0.32, "mean_absolute_difference_as_percent_of_the_mean_size": 8.0, "mean_absolute_difference_in_changes_between_members_as_percent_of_their_mean_size": 50.0}, "optB88-vdW against rev-vdW-DF2": {"on_each_member's_sign": {"agree": 2, "disagree": 0}, "on_each_pair's_order": {"agree": 1, "disagree": 0}, "mean_difference": -0.19, "mean_absolute_difference_as_percent_of_the_mean_size": 4.8, "mean_absolute_difference_in_changes_between_members_as_percent_of_their_mean_size": 16.7}, "RPBE against rev-vdW-DF2": {"on_each_member's_sign": {"agree": 2, "disagree": 0}, "on_each_pair's_order": {"agree": 1, "disagree": 0}, "mean_difference": 1.1, "mean_absolute_difference_as_percent_of_the_mean_size": 27.7, "mean_absolute_difference_in_changes_between_members_as_percent_of_their_mean_size": 75.0}}}]}